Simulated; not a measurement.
{"step": "SiH3Cl* → SiH2Cl* + H*", "face": "δ-Ni₂Si(100)", "about": "Part of a network of reactions for the thermal atomic layer deposition of Ni2Si on itself. The slab was cut from the crystal at rev-vdW-DF2's lattice (a = 5.016, b = 3.715, c = 7.040 Å), and is 6.9 Å thick, with its lowest 44% of atoms held and Ni outermost. In rev-vdW-DF2 it had the lowest surface energy, by only 1 to 3%, of 57 endings of 9 low-index faces that aren't polar, each in its smallest cell, at chemical potentials midway between those of the film's equilibria with its two neighbouring solids. In rev-vdW-DF2's tests of this slab with Cl, CO and an adatom, a finer k-mesh than the energies' moved an energy of adsorption by up to 0.007 eV (0.5%), a wider cell (where the site was the same) by 0.009 eV (0.7%), and more held layers by 0.07 eV (5.0%), where the percentages are of those energies' mean size. The film is taken to be this form of the crystal, though it may grow in another, or be amorphous.", "method": "Plane-wave PAW DFT in our DFT code. rev-vdW-DF2 made the structures and vibrations, from starts that learned potentials proposed, and r²SCAN+rVV10, optB88-vdW and RPBE are single points on those structures. optB88-vdW is close kin to rev-vdW-DF2, so their agreement shows little, and RPBE has no dispersion, so it binds large fragments too weakly. A star marks what is adsorbed. Each fragment is alone in its cell on a clean face, where a film that grows is crowded and rough. Energies are electronic, with no zero-point energy unless they say so. The slab is Ni48Si24, with its lowest 32 atoms held, in a cell of 1.05 nm² by 22.5 Å, with a dipole correction. Its k-mesh is 2×2 shifted for structures and 3×3 for energies, which are extrapolated from a Gaussian smearing of 0.2 eV. Each energy had a search for lower electronic states. rev-vdW-DF2's also tested for a magnet, and the other methods have spin only where it found one. Wavenumbers are with the slab held still, so by the reduced mass the stretch of a bond to one of its atoms is too low, by up to about half where that atom is much the lighter. Reactants and products are each at their lowest found, and apart, from runs that aren't among those timed here. For a metal complex that any cycle doses, a whole silane, H2, O2, O3 and N2O, that is only among the forms in which it lands from the gas. Free molecules and solids were relaxed in rev-vdW-DF2 too, in cells and meshes of their own, and each method has one cutoff for them and the slab. Atoms count as bonded within 1.22 times the sum of their covalent radii plus 0.1 Å, and hollows of different stacking aren't told apart.", "search": "The learned potential PET-MAD began 18 scans and 40 guesses with the bonds half made, and refined the lowest, which it also tried at 24 other places. Another learned potential climbed from 32 copies of the lowest tops. DFT tried 3 of the lowest paths, and a lower one may exist. Moves between sites and conformers are taken to be faster than the step. One calculator jumped between all these structures, which is the likely cause of any warning on its trajectory's energy.", "known_errors": ["Against 15 barriers of small molecules on Ru, Rh, Ir and NiAl, derived from measurements (three are those of functionals that match molecular beams, one of them RPBE), the mean absolute error was 0.41 eV (46% of the mean size) in rev-vdW-DF2, 0.50 (55%) in r²SCAN+rVV10, 0.35 (39%) in optB88-vdW and 0.16 (18%) in RPBE. On average rev-vdW-DF2 put the 7 from the gas 0.56 eV (77%) too low, the 5 splittings on the surface 0.29 eV (31%) too low and the 3 recombinations 0.28 eV (22%) too high. In rev-vdW-DF2, 29 differences between them of over 0.2 eV (0.87 on average) were 58% off, and 86% had the right sign. So rev-vdW-DF2 missed our pass mark (0.2 eV and 25%, with differences under 50% off and 85% right in sign). RPBE met it. Trends between faces are barely tested. No measured case had a halogen, a precursor or a large ligand, or was on Mo or a silicide.", "A random 162 steps were searched again on PET-MAD alone, about three times as hard and from another seed. In rev-vdW-DF2 its top was over 0.1 eV lower (about 14% of a typical barrier) in 24, and that much higher in 11. Only 10 of the lower ones were converged saddles that lead to the products, and those were at most 0.5 eV lower.", "As a test of the program alone, VASP made r²SCAN+rVV10 single points on the same structures for 1099 steps of smaller fragments without spin. Its barriers differed from our DFT code's by a mean 0.004 eV (0.6% of their mean size), and by at most 0.03."], "outcome": "The top is a saddle that was converged on DFT's forces, with a negative curvature along its mode. DFT relaxations from its two sides gave the structures before and after it. Those could stop at 0.05 eV/Å, so either may be a shelf and no true minimum.", "top_above_the_reactants_eV": {"rev-vdW-DF2": 0.04, "r²SCAN+rVV10": 0.04, "optB88-vdW": 0.05, "RPBE": 0.05, "range": "0.01 eV, of values near zero (0.01 eV without RPBE)"}, "top_above_the_free_molecule_eV": {"rev-vdW-DF2": -1.8, "r²SCAN+rVV10": -2.08, "optB88-vdW": -1.65, "RPBE": -1.02, "range": "1.06 eV, 65% of their mean size (0.43 eV without RPBE)", "signs": "agree"}, "reaction_energy_eV": {"rev-vdW-DF2": -0.38, "r²SCAN+rVV10": -0.49, "optB88-vdW": -0.24, "RPBE": -0.37, "range": "0.25 eV, 68% of their mean size (0.25 eV without RPBE)", "signs": "agree"}, "rates": {"about": "By transition-state theory, at kT/h over the highest in free energy of the top and the two sides, with no tunnelling, diffusion or count of equivalent paths. Where two fragments meet, a constant is per site, and is to be multiplied by both coverages. The adsorbate's atoms vibrate harmonically on a rigid slab, with imaginary modes and those under 50 cm⁻¹ raised to that, which understates the entropy of what is loosely bound.", "°C": [200, 300, 400], "forward": {"rev-vdW-DF2_zero_point_change_to_the_top_eV": -0.04, "rev-vdW-DF2_prefactor_over_the_top_at_300_°C_per_s": "9.2e+12", "log10_rate_constant_per_s": {"rev-vdW-DF2": [12.9, 13.0, 13.0], "r²SCAN+rVV10": [12.9, 13.0, 13.0], "optB88-vdW": [12.8, 12.9, 12.9], "RPBE": [12.8, 12.9, 12.9], "range": [0.1, 0.1, 0.1], "range_without_RPBE": [0.1, 0.1, 0.1]}}, "backward": {"rev-vdW-DF2_zero_point_change_to_the_top_eV": -0.01, "rev-vdW-DF2_prefactor_over_the_top_at_300_°C_per_s": "7.5e+12", "log10_rate_constant_per_s": {"rev-vdW-DF2": [8.5, 9.3, 9.9], "r²SCAN+rVV10": [7.2, 8.3, 9.0], "optB88-vdW": [9.8, 10.4, 10.8], "RPBE": [8.5, 9.3, 9.9], "range": [2.6, 2.1, 1.8], "range_without_RPBE": [2.6, 2.1, 1.8]}}, "from_the_gas": {"about": "Of an ideal gas that is trapped at every collision, and then either leaves or takes this step, on 15 sites a nm².", "collisions_per_site_and_s_at_10_Pa": [9900.0, 9000.0, 8300.0], "log10_chance_per_collision": {"rev-vdW-DF2": [0.0, 0.0, 0.0], "r²SCAN+rVV10": [0.0, 0.0, 0.0], "optB88-vdW": [0.0, 0.0, 0.0], "RPBE": [0.0, 0.0, 0.0], "range": [0.0, 0.0, 0.0], "range_without_RPBE": [0.0, 0.0, 0.0]}}}, "in_rev-vdW-DF2": {"apart": {"SiH3Cl*": "Si to 2 Ni; H to 1 Ni (×2); Cl to 1 Ni", "H*": "H to 2 Ni", "SiH2Cl*": "Si to 3 Ni and 1 Si; H to 1 Ni (×2)"}, "along_the_path": {"before": {"eV_against_the_top_on_the_structures_mesh": -0.04, "parting_Si1–H3_Å": 1.75, "bonded": "Si to 2 Ni; H to 1 Ni (×2); Cl to 1 Ni"}, "top": {"eV_against_the_top_on_the_structures_mesh": 0.0, "parting_Si1–H3_Å": 2.1, "bonded": "Si to 2 Ni; H to 1 Ni (×2); Cl to 1 Ni"}, "after": {"eV_against_the_top_on_the_structures_mesh": -0.08, "parting_Si1–H3_Å": 2.68, "bonded": "Si to 2 Ni and 1 Si; H to 1 Ni and 1 Si; H to 1 Ni; Cl to 1 Ni"}}, "at_the_top": {"bonds_to_the_slab_Å": {"Si1–Ni(s)": [2.21, 2.26], "H3–Ni(s)": [1.52], "H4–Ni(s)": [1.57], "Cl5–Ni(s)": [2.39]}, "own_bonds_Å": {"Si1–H2": 1.49, "Si1–H4": 1.72, "Si1–Cl5": 2.2}, "bader_charge_e": -0.07, "bader_charges_e": {"Si1": 1.85, "H2": -0.62, "H3": -0.2, "H4": -0.43, "Cl5": -0.68}, "work_function_eV": {"clean": 4.95, "with_it": 4.86}, "d_band_centre_of_the_bonded_atoms_when_clean_eV": -1.43, "largest_move_of_a_slab_atom_Å": 0.52, "wavenumbers_cm-1": "434i 78 108 169 230 315 381 398 469 668 726 1041 1631 1770 2168", "structure_Å": "Si1 0.00 0.00 1.66; H2 0.58 -0.08 3.03; H3 1.60 1.22 1.08; H4 -0.78 -1.53 1.61; Cl5 -1.80 1.18 2.12; Ni(s) 1.21 0.48 -0.18; Ni(s) -0.47 -1.46 0.07; Ni(s) -3.02 1.12 0.06"}}, "doubts": ["Some of these results are doubtful; see the notes after them."], "notes_on_the_results": {"doubts": ["On PET-MAD the molecule broke as it landed in 8 of 40 tries, so it probably also has a faster way to split than this one."]}, "run_times": ["a search for a fragment's poses with the learned potential PET-MAD (77 atoms): 383 s on 16 vCPUs (AMD EPYC).", "a search for a step's saddles with the learned potential PET-MAD (77 atoms): 517 s on 16 vCPUs (AMD EPYC).", "rev-vdW-DF2 search for a saddle and its ends in our DFT code, with the learned potential PET-MAD choosing the steps (77 atoms): 326 s on 16 vCPUs (AMD EPYC).", "rev-vdW-DF2 relaxation of a slab in our DFT code (72 atoms): 23 s on 16 vCPUs (AMD EPYC).", "rev-vdW-DF2 single point on a slab in our DFT code, with a search for lower electronic states, 3 runs (72 to 77 atoms): 21 to 732 s each on 16 vCPUs (AMD EPYC, Intel Xeon).", "r²SCAN+rVV10 single point on a slab in our DFT code, with a search for lower electronic states, 2 runs (72 to 77 atoms): 89 to 98 s each on 16 vCPUs (AMD EPYC).", "optB88-vdW single point on a slab in our DFT code, with a search for lower electronic states, 2 runs (72 to 77 atoms): 32 to 43 s each on 16 vCPUs (AMD EPYC).", "RPBE single point on a slab in our DFT code, with a search for lower electronic states, 2 runs (72 to 77 atoms): 26 to 33 s each on 16 vCPUs (AMD EPYC).", "searches for saddles and their ends with a learned potential, and not DFT (77 atoms): 20 s on one shared H100.", "rev-vdW-DF2 force constants of an adsorbate by finite differences in our DFT code (77 atoms): 466 s on 16 vCPUs (AMD EPYC)."]}